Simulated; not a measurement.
{"formula": "LiPd2Ge", "space_group": "Fm-3m", "property": "relaxed structure and ground state", "method": {"name": "r²SCANh", "program": "dft", "in_general": "The crystal is relaxed with density functional theory in a plane-wave PAW code, using r²SCANh, a hybrid of r²SCAN with a tenth of exact exchange, with spin. DFT starts from a learned potential's guess (PET-MAD or PET-OMat) where that lies near the starting structure, and from the starting structure too where the guess goes far. A few collinear magnetic orders are tried wherever a moment survives, and the relaxation keeps the starting symmetry unless such an order lowers it. All this is at 0 K, for perfectly ordered crystals, without zero-point energy, spin–orbit coupling, a Hubbard U or long-range dispersion forces. Here r²SCAN relaxes each crystal first and searches its magnetic orders. r²SCANh then relaxes it again on a coarser k-mesh, and its energy is corrected to the usual mesh by the change that r²SCAN shows between the two. That leaves an error of about 2 meV per atom in an insulator, and up to 20 in a metal. Where both functionals give a crystal no moments and a gap of over 0.15 eV, and r²SCAN shows that the coarser mesh displaces its structure, that is corrected in the same way."}, "notes": ["r²SCANh began from r²SCAN's result, and ran on a coarser k-mesh. Its energy is corrected to the usual mesh by the change that r²SCAN shows between the two, which in a metal leaves it uncertain by 5 to 20 meV per atom."], "structure": {"cell": {"a": 6.009}, "sites": [["Li", "4a", 0, 0, 0], ["Pd", "8c", 0.25, 0.25, 0.25], ["Ge", "4b", 0.5, 0.5, 0.5]], "relaxed_in": "r²SCANh", "starting_structure": "a calculated one from the Materials Project", "before_relaxation": {"space_group": "Fm-3m", "cell": {"a": 6.024}, "sites": [["Li", "4a", 0, 0, 0], ["Pd", "8c", 0.25, 0.25, 0.25], ["Ge", "4b", 0.5, 0.5, 0.5]]}}, "values": {"volume_Å3_per_atom": 13.56, "density_g_per_cm3": 8.95, "formation_energy_eV_per_atom": -0.632, "band_gap_eV": 0.0, "magnetic_order": "none"}, "notes_on_the_results": {"notes": ["Relaxed LiPd₂Ge: space group Fm-3m, 4 atoms in the primitive cell, 13.56 Å³ per atom, 8.95 g/cm³", "Neighbours: Li has 8 Pd at 2.60 Å and 6 Ge at 3.00 Å. Pd has 4 Ge at 2.60 Å, 4 Li at 2.60 Å and 6 Pd at 3.00 Å. Ge has 8 Pd at 2.60 Å and 6 Li at 3.00 Å.", "Formation energy: −0.632 eV per atom, from bcc Li (space group Im-3m), fcc Pd (space group Fm-3m, ferromagnetic in the lowest state that our search found in r²SCANh, unlike the real metal) and Ge (space group Fd-3m).", "Magnetism: no moments. No lower state with moments came from a search in r²SCAN, or from a start with high spins in r²SCANh.", "r²SCAN had relaxed the crystal to 13.67 Å³ per atom.", "Band gap (r²SCANh): none, so it is a metal."]}, "run_times": {"this_calculation": ["r²SCAN single point, 6 runs (4 atoms): from 5 s (6×6×6 k-mesh, spin-polarised) to 12 s (16×16×16 k-mesh) on 4 vCPUs, summing to 41 s.", "r²SCAN relaxation, 2 runs (4 atoms, 5 steps): 6 s (9×9×9 k-mesh) and 11 s (16×16×16 k-mesh) on 4 vCPUs (AMD EPYC).", "r²SCANh single point, 3 runs (4 atoms, 432 k-points): from 20 s to 30 s (spin-polarised) on 16 vCPUs, summing to 74 s.", "r²SCANh relaxation (4 atoms, 432 k-points, 4 steps): 1.9 min on 16 vCPUs (AMD EPYC).", "Together these used 53 vCPU-minutes."]}}